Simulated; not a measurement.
{"formula": "MgB4", "space_group": "Pnma", "property": "relaxed structure and ground state", "method": {"name": "optB86b-vdW", "program": "VASP 6.6.1", "in_general": "The crystal is relaxed with density functional theory in VASP, a plane-wave PAW code, using optB86b-vdW, a nonlocal van der Waals functional, with spin. DFT starts from a learned potential's guess (PET-MAD or PET-OMat) where that lies near the starting structure, and from the starting structure too where the guess goes far. A few collinear magnetic orders are tried wherever a moment survives, and the relaxation keeps the starting symmetry unless such an order lowers it. All this is at 0 K, for perfectly ordered crystals, without zero-point energy, spin–orbit coupling or a Hubbard U. VASP gives the energies, forces and stresses, and our own optimiser moves the atoms and the cell, with the stress corrected for the finite cutoff."}, "structure": {"cell": {"a": 5.482, "b": 4.397, "c": 7.408}, "sites": [["Mg", "4c", 0.0452, 0.25, 0.1382], ["B", "4c", 0.0524, 0.25, 0.6478], ["B", "4c", 0.2205, 0.25, 0.8474], ["B", "8d", 0.1334, 0.0581, 0.437]], "relaxed_in": "optB86b-vdW", "starting_structure": "a measured one from the Crystallography Open Database", "before_relaxation": {"space_group": "Pnma", "cell": {"a": 5.464, "b": 4.428, "c": 7.472}, "sites": [["Mg", "4c", 0.051, 0.25, 0.136], ["B", "4c", 0.059, 0.25, 0.646], ["B", "4c", 0.225, 0.25, 0.843], ["B", "8d", 0.13, 0.058, 0.434]]}}, "values": {"volume_Å3_per_atom": 8.93, "density_g_per_cm3": 2.51, "formation_energy_eV_per_atom": -0.149, "band_gap_eV": 0.34, "least_direct_gap_eV": 0.73, "magnetic_order": "none"}, "measured": ["Measured at an unlisted temperature: a = 5.464 Å, b = 4.428 Å and c = 7.472 Å (Comptes Rendus Hebdomadaires des Seances de l'Academie des Sciences, Serie C, Sciences Chimiques 275, 41, 1972; COD 1511477). The relaxed volume is 1.2% smaller. In the measured cell, the relaxed fractional coordinates put every atom within 0.05 Å of its measured place."], "notes_on_the_results": {"notes": ["Relaxed MgB₄: space group Pnma, 20 atoms in the primitive cell, 8.93 Å³ per atom, 2.51 g/cm³", "Neighbours: Mg has 11 B at 2.36 to 2.76 Å [2 more B at 2.98 Å]. B1 has 6 B at 1.74 to 1.83 Å and 2 Mg at 2.76 Å. B2 has 4 B (2 at 1.71, 1 at 1.74 and 1 at 1.82 Å) and 3 Mg (1 at 2.36 and 2 at 2.64 Å). B3 has 5 B at 1.69 to 1.83 Å and 3 Mg (1 at 2.42, 1 at 2.47 and 1 at 2.68 Å). The shortest Mg–Mg distance is 3.04 Å.", "Formation energy: −0.149 eV per atom, from hcp Mg (space group P6_3/mmc) and α-rhombohedral B (space group R-3m).", "Magnetism: no moments survive from a start with parallel spins.", "Band gap (optB86b-vdW): 0.34 eV, indirect, from Γ to a point near k = (0.33, 0, 0.47). The least direct gap is 0.73 eV, at a point near k = (0, 0, 0.17). Here k is in the reciprocal axes of the conventional cell."]}, "run_times": {"this_calculation": ["VASP, optB86b-vdW single point, 2 runs (20 atoms): 31 s (36 k-points, spin-polarised, light settings) and 39 s (120 k-points) on 32 vCPUs.", "The learned potential PET-OMat, finite-difference Hessian to precondition DFT's relaxation (20 atoms): 10 s on 4 vCPUs (AMD EPYC).", "VASP, optB86b-vdW relaxation (20 atoms, 72 k-points, 5 steps): 2.3 min on 32 vCPUs (AMD EPYC).", "VASP, optB86b-vdW single point with band energies (20 atoms, 120 k-points, bands at 172 k-points): 86 s on 32 vCPUs (AMD EPYC).", "Together these used 2.6 vCPU-hours."]}}